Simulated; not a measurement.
{"formula": "AlP", "space_group": "F-43m", "property": "the optical frequencies, with the atoms that move in each", "method": {"name": "lattice dynamics at Γ, starting from the crystal as relaxed in B3LYP", "program": "our DFT code", "run_in": "B3LYP", "as_run": ["Our DFT code calculated the vibrations at Γ by perturbation theory in B3LYP, for the relaxed crystal."], "in_general": "The harmonic frequencies at the zone centre of the primitive cell are calculated in the ground state's own method and magnetic order, for a metal or an insulator. They leave out the longitudinal shift, anharmonicity and the rest of the zone, so they can't show that a crystal is stable. Against 15 or more crystals' measurements, r²SCAN's and HSE06's highest frequency was typically 2 or 3% off, more if soft. Our DFT code gives the force constants, or VASP the forces on displaced atoms, from which our own scripts take them. The scripts impose the crystal's symmetry and the acoustic sum rule, and find the modes."}, "notes": ["Our DFT code calculated the vibrations at Γ by perturbation theory in B3LYP, for the relaxed crystal."], "values": {"lowest_optical_vibration_at_Γ_in_cm⁻¹": 432, "highest_vibration_at_Γ_without_the_longitudinal_shift_in_cm⁻¹": 432}, "structure": {"cell": {"a": 5.518}, "sites": [["Al", "4a", 0, 0, 0], ["P", "4c", 0.25, 0.25, 0.25]], "relaxed_in": "B3LYP", "starting_structure": "a measured one from the Crystallography Open Database"}, "notes_on_the_results": {"notes": ["Optical vibrations at Γ in cm⁻¹: 432 (×3). Its kinetic energy is 53% Al and 47% P. In a polar crystal these are the transverse frequencies.", "Each element's frequency in cm⁻¹, if one of its atoms moved in every primitive cell, all in step, with the other atoms held, as a root mean square over sites and directions: Al 316 and P 295. That leaves out the forces between an atom and its own copies, the nearest 3.9 Å away, so an atom that moved alone could be far faster. The root mean square of all the frequencies at Γ, with the three acoustic ones as zero, is 305 cm⁻¹."]}, "run_times": {"this_calculation": ["Our DFT code, B3LYP DFPT Γ-point phonons with their ground state (2 atoms, 6×6×6 k-mesh): 52 s on 16 vCPUs (Intel Xeon)."]}}